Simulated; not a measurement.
{"material": "amorphous SiO₂/largely crystalline HfO₂ with an oxide layer of Tl", "family": "dipole layers between amorphous silica and largely crystalline hafnia", "design": {"dopant": "Tl", "codopant": null, "share": 50}, "added_cations_1e14_per_cm2": {"Tl": 7.26}, "method": "Learned potentials made this structure. NEP89 quenched the two films, and PET-MAD relaxed them, and then, with every mass set to 25 u, melted the middle of the stack at 5000 K, held it at 3200 K for 4.5 ps, cooled it to 1400 K in 9 ps and then to 100 K, and relaxed it. r²SCAN at 500 eV (PAW, Γ point, dipole correction) then relaxed it for up to 12 steps, towards 0.12 eV/Å. Atoms tagged 0 stayed where the potentials put them, and those tagged 2 moved as one body. The undoped stacks' and crystalline oxides' values were calculated beforehand in the DFT code, with the same PAW files. A threshold shift is the vacuum step of a blank, which is the same stack with a layer of HfO₂, less this stack's.", "check_against_measurements": "This method missed its check: for six elements, differences between mean shifts were 0.32 V off, where 0.25 was allowed and predicting no change gives 0.44. That supports a large change's direction, and not its size. The other quantities are unchecked. No measured shift was compared for Tl.", "limits": "There is no silicon channel, gate metal or fixed charge, and the layer was put at the interface by hand. The potentials have no explicit long-range electrostatics. PET-MAD's energies favour large dipoles more than r²SCAN's do, so it probably exaggerates differences between layers. The slab's free faces can set its gap. The melt's height is fixed by an assumed volume for each oxide, which the added thickness mostly repeats.", "note": "This is one small glass. Its step scatters from glass to glass by 0.6 to 1.2 V, depending on the layer, so only the mean of many is a prediction. A state's shares are as the DFT code divides it among the atoms, and another division would give other shares.", "zero_of_the_shifts": "The blank only adds HfO₂ to HfO₂, which should shift nothing, yet its vacuum step lies 0.26 ± 0.05 V from that of the stack with no layer, for an unknown cause. So the zero of these shifts is unsure by about that much, and those from the blank were mostly more negative than the measured ones.", "threshold_shift_of_all_cells_V": {"mean": -1.111, "standard_error": 0.082, "cells": 122, "mean_from_the_stack_with_no_layer": -0.859}, "r2SCAN": {"vacuum_step_hafnia_less_silica_eV": -0.957, "slab_gap_eV": 3.055, "highest_filled_state_shares": {"Si": 0.01, "O": 0.47, "Hf": 0.02, "Tl": 0.49}, "lowest_empty_state_shares": {"Si": 0.01, "O": 0.33, "Hf": 0.07, "Tl": 0.59}, "threshold_shift_V": -1.064, "largest_force_left_eV_per_angstrom": 0.438, "dopants": {"Tl": {"effective_coordination_number": 2.66, "oxygen_bond_angstrom": 2.505, "share_of_its_oxygens_on_Si": 0.36, "share_of_its_oxygens_on_Hf": 0.79}}, "Si_O_Si_bridges": 45, "oxygens_on_one_Si": 6, "O_O_bonds": 0}, "structure_from_the_learned_potentials": {"cell_angstrom": [10.5, 10.5, 29.0], "elements": "Si O O Si O O Si O O O O O O O O O O O Si Si O Si O O O O Si Si O O Si O O Si Si O Si O Si Si O O O O Si Si O O O O O O O Si Si O O O Si Si Si O O Si O O O Si O O O Si O Hf Hf O Hf O O O Hf O O Hf O O O O O O Hf Hf Hf O O O O Hf O Hf Hf O O Hf Hf O O Hf O Hf Hf O Hf O Hf O Hf O O O O O Hf O O Hf O O O Hf O O O O O O O O O O O Hf O Hf O O Tl O Tl Tl Tl Tl Tl Tl O Tl", "tags": "110110010111001001101111011001000100010100000111100100100011011010001010111222122112212221121211222211121221122221121111221122121121211221221112111111111111", "positions_angstrom": [[4.025, 9.81, 11.531], [3.445, 6.627, 9.878], [6.627, 9.704, 5.427], [9.275, 1.824, 11.866], [6.668, 4.445, 14.008], [6.718, 4.893, 7.621], [4.509, 2.993, 8.334], [5.878, 2.937, 9.204], [7.6, 8.615, 7.719], [10.304, 0.205, 20.011], [6.228, 7.054, 14.664], [4.16, 5.707, 12.382], [5.556, 5.339, 5.284], [1.045, 4.351, 5.945], [4.046, 9.854, 9.914], [8.348, 3.036, 8.285], [1.243, 9.675, 5.558], [7.524, 4.615, 10.257], [0.572, 6.066, 10.909], [0.204, 8.68, 6.335], [3.781, 8.27, 11.956], [6.99, 10.198, 11.751], [2.757, 0.196, 12.105], [0.475, 7.24, 9.808], [4.457, 6.346, 7.404], [6.779, 9.485, 10.267], [3.328, 6.75, 11.519], [7.862, 9.688, 6.504], [9.864, 2.401, 6.248], [1.051, 4.622, 10.357], [4.021, 10.445, 8.444], [7.293, 3.114, 5.836], [2.915, 6.08, 5.311], [0.713, 3.109, 9.9], [3.371, 5.82, 8.466], [4.822, 3.277, 6.755], [7.117, 3.914, 8.865], [9.212, 9.243, 9.876], [1.555, 5.878, 6.2], [7.132, 6.028, 13.854], [3.652, 4.265, 8.884], [3.831, 10.454, 5.324], [1.917, 5.953, 7.782], [3.85, 1.557, 8.533], [6.113, 4.17, 6.282], [1.415, 0.572, 11.263], [7.154, 6.346, 12.247], [9.565, 5.887, 11.473], [5.384, 10.482, 12.118], [1.891, 1.73, 6.177], [5.171, 9.845, 7.462], [1.728, 1.984, 10.515], [8.015, 0.734, 6.993], [0.844, 2.901, 6.681], [8.024, 6.004, 10.956], [9.223, 9.119, 5.826], [2.683, 10.059, 7.608], [0.941, 3.118, 8.295], [0.211, 8.792, 9.51], [7.799, 8.626, 9.354], [2.395, 0.167, 6.122], [1.72, 6.581, 11.932], [9.78, 2.682, 10.56], [8.362, 2.306, 6.814], [1.197, 9.811, 10.271], [4.749, 7.971, 5.405], [0.517, 7.113, 5.943], [4.431, 6.442, 5.79], [7.788, 7.072, 9.776], [0.293, 8.938, 7.942], [0.047, 0.767, 12.144], [5.069, 9.499, 5.863], [10.291, 7.256, 20.083], [8.585, 3.853, 14.762], [9.273, 0.188, 17.843], [3.715, 9.005, 21.896], [4.833, 7.256, 22.185], [6.198, 0.254, 23.658], [7.924, 9.228, 18.388], [3.714, 5.51, 21.897], [4.83, 0.255, 22.183], [10.295, 3.744, 19.974], [7.748, 3.368, 16.47], [7.496, 8.999, 23.286], [3.715, 2.007, 21.895], [4.988, 7.245, 20.096], [8.966, 5.502, 21.897], [6.242, 2.0, 21.699], [8.64, 0.249, 23.708], [7.481, 7.032, 19.504], [9.151, 7.455, 18.543], [2.248, 9.004, 23.29], [9.112, 3.497, 17.937], [3.391, 3.757, 23.709], [7.641, 9.385, 12.947], [5.048, 3.775, 20.092], [8.64, 3.748, 23.707], [4.83, 3.758, 22.183], [8.645, 7.251, 23.714], [7.493, 1.999, 23.284], [1.079, 5.441, 19.522], [9.116, 2.706, 13.199], [5.076, 2.364, 17.934], [2.245, 2.006, 23.285], [3.676, 7.223, 18.442], [0.949, 3.756, 23.659], [8.967, 8.999, 21.896], [1.37, 9.123, 19.535], [4.979, 5.538, 18.02], [10.084, 7.251, 22.188], [10.08, 3.751, 22.184], [0.996, 8.994, 21.706], [7.495, 5.5, 23.286], [2.28, 7.234, 19.931], [6.231, 8.898, 19.44], [3.397, 7.258, 23.716], [1.12, 1.886, 19.642], [5.195, 8.487, 17.868], [10.204, 3.903, 16.0], [9.079, 0.085, 15.964], [6.244, 8.997, 21.702], [6.203, 7.251, 23.659], [3.739, 3.908, 17.983], [2.265, 3.579, 19.348], [6.199, 3.754, 23.657], [2.245, 5.506, 23.289], [10.454, 8.93, 18.003], [0.992, 1.999, 21.701], [7.536, 4.042, 19.181], [6.282, 2.118, 19.464], [6.243, 5.501, 21.701], [0.055, 1.932, 17.888], [0.993, 5.5, 21.703], [2.349, 0.368, 19.522], [2.354, 5.666, 17.919], [3.391, 0.257, 23.708], [8.965, 1.998, 21.893], [9.916, 5.607, 18.092], [0.954, 7.25, 23.664], [0.949, 0.256, 23.658], [5.573, 0.259, 19.944], [6.232, 5.441, 19.621], [8.666, 5.859, 14.464], [10.081, 0.25, 22.184], [3.252, 3.552, 16.156], [2.509, 8.709, 17.854], [5.12, 3.502, 12.135], [8.024, 1.637, 18.573], [5.399, 2.262, 15.511], [2.3, 9.417, 15.679], [6.383, 9.393, 15.299], [1.358, 2.194, 15.444], [4.009, 6.291, 14.749], [9.722, 9.21, 14.048], [7.865, 1.086, 11.514], [0.758, 6.053, 15.753]]}, "structure_after_r2SCAN": {"cell_angstrom": [10.5, 10.5, 29.0], "elements": "Si O O Si O O Si O O O O O O O O O O O Si Si O Si O O O O Si Si O O Si O O Si Si O Si O Si Si O O O O Si Si O O O O O O O Si Si O O O Si Si Si O O Si O O O Si O O O Si O Hf Hf O Hf O O O Hf O O Hf O O O O O O Hf Hf Hf O O O O Hf O Hf Hf O O Hf Hf O O Hf O Hf Hf O Hf O Hf O Hf O O O O O Hf O O Hf O O O Hf O O O O O O O O O O O Hf O Hf O O Tl O Tl Tl Tl Tl Tl Tl O Tl", "tags": "110110010111001001101111011001000100010100000111100100100011011010001010111222122112212221121211222211121221122221121111221122121121211221221112111111111111", "positions_angstrom": [[3.973, 9.807, 11.512], [3.435, 6.643, 9.86], [6.627, 9.704, 5.427], [9.203, 1.726, 11.748], [6.291, 4.294, 13.806], [6.718, 4.893, 7.621], [4.509, 2.993, 8.334], [5.881, 2.929, 9.189], [7.6, 8.615, 7.719], [9.378, -0.844, 19.735], [6.14, 6.89, 14.657], [4.14, 5.69, 12.333], [5.556, 5.339, 5.284], [1.045, 4.351, 5.945], [3.99, 9.838, 9.9], [8.348, 3.036, 8.285], [1.243, 9.675, 5.558], [7.518, 4.586, 10.269], [0.576, 6.036, 10.898], [0.204, 8.68, 6.335], [3.781, 8.268, 11.949], [6.917, 10.15, 11.645], [2.709, 0.178, 12.105], [0.435, 7.185, 9.771], [4.457, 6.346, 7.404], [6.696, 9.397, 10.191], [3.32, 6.757, 11.503], [7.862, 9.688, 6.504], [9.864, 2.401, 6.248], [1.078, 4.583, 10.378], [4.021, 10.445, 8.444], [7.293, 3.114, 5.836], [2.915, 6.08, 5.311], [0.708, 3.082, 9.897], [3.371, 5.82, 8.466], [4.822, 3.277, 6.755], [7.117, 3.914, 8.865], [9.184, 9.201, 9.873], [1.555, 5.878, 6.2], [6.969, 5.795, 13.847], [3.652, 4.265, 8.884], [3.831, 10.454, 5.324], [1.917, 5.953, 7.782], [3.85, 1.557, 8.533], [6.113, 4.17, 6.282], [1.374, 0.52, 11.239], [7.222, 6.28, 12.31], [9.58, 5.839, 11.473], [5.337, 10.515, 12.032], [1.891, 1.73, 6.177], [5.171, 9.845, 7.462], [1.703, 1.929, 10.487], [8.015, 0.734, 6.993], [0.844, 2.901, 6.681], [8.032, 5.958, 10.982], [9.223, 9.119, 5.826], [2.683, 10.059, 7.608], [0.941, 3.118, 8.295], [0.184, 8.746, 9.505], [7.78, 8.568, 9.346], [2.395, 0.167, 6.122], [1.712, 6.597, 11.903], [9.762, 2.664, 10.519], [8.362, 2.306, 6.814], [1.188, 9.739, 10.269], [4.749, 7.971, 5.405], [0.517, 7.113, 5.943], [4.431, 6.442, 5.79], [7.796, 7.024, 9.797], [0.293, 8.938, 7.942], [-0.02, 0.707, 12.066], [5.069, 9.499, 5.863], [9.342, 6.252, 19.777], [8.031, 3.368, 14.684], [8.355, -0.854, 17.644], [2.782, 7.949, 21.605], [3.9, 6.2, 21.893], [5.265, -0.803, 23.366], [6.999, 8.216, 18.177], [2.781, 4.454, 21.605], [3.897, -0.801, 21.891], [9.373, 2.675, 19.702], [6.934, 2.643, 16.16], [6.563, 7.943, 22.994], [2.782, 0.951, 21.603], [4.06, 6.192, 19.806], [8.033, 4.446, 21.605], [5.309, 0.943, 21.407], [7.707, -0.807, 23.416], [6.541, 5.982, 19.169], [8.216, 6.405, 18.194], [1.315, 7.947, 22.998], [8.235, 2.481, 17.704], [2.458, 2.701, 23.417], [7.525, 9.333, 12.849], [4.1, 2.723, 19.783], [7.707, 2.692, 23.415], [3.897, 2.702, 21.891], [7.712, 6.195, 23.422], [6.56, 0.942, 22.992], [0.118, 4.4, 19.231], [8.91, 2.533, 13.108], [4.206, 1.334, 17.594], [1.312, 0.95, 22.993], [2.717, 6.168, 18.178], [0.016, 2.7, 23.367], [8.034, 7.943, 21.604], [0.411, 8.042, 19.234], [4.074, 4.485, 17.724], [9.151, 6.195, 21.897], [9.147, 2.694, 21.892], [0.063, 7.938, 21.414], [6.562, 4.444, 22.994], [1.343, 6.158, 19.678], [5.312, 7.844, 19.172], [2.464, 6.202, 23.424], [0.205, 0.84, 19.369], [4.218, 7.51, 17.602], [9.489, 2.889, 15.961], [8.215, -0.93, 15.745], [5.311, 7.941, 21.41], [5.27, 6.195, 23.367], [2.82, 2.856, 17.75], [1.337, 2.531, 19.096], [5.266, 2.698, 23.365], [1.312, 4.45, 22.997], [9.508, 7.885, 17.728], [0.059, 0.943, 21.409], [6.604, 2.974, 18.953], [5.372, 1.091, 19.17], [5.31, 4.445, 21.409], [-0.874, 0.854, 17.658], [0.06, 4.444, 21.411], [1.419, -0.682, 19.149], [1.434, 4.61, 17.647], [2.458, -0.799, 23.416], [8.032, 0.942, 21.601], [8.969, 4.545, 17.906], [0.021, 6.194, 23.372], [0.016, -0.801, 23.367], [4.626, -0.78, 19.632], [5.318, 4.397, 19.332], [8.355, 5.369, 14.649], [9.148, -0.806, 21.892], [2.228, 2.456, 15.958], [1.56, 7.64, 17.602], [4.75, 3.405, 11.981], [7.076, 0.625, 18.229], [4.653, 1.763, 15.094], [2.872, 9.291, 16.492], [6.051, 9.252, 14.876], [0.384, 0.949, 15.28], [3.987, 5.985, 14.796], [9.503, 8.51, 13.984], [7.82, 0.993, 11.307], [0.759, 4.575, 15.165]]}, "run_times": ["melt and quench of 2 cells with the learned potential PET-MAD, 64 runs (156 atoms): 1,839 to 5,260 s each on 4 vCPUs (AMD EPYC, Intel Xeon).", "r²SCAN relaxation, 122 runs (156 atoms): 89 to 1,435 s each on 16 vCPUs (AMD EPYC, Intel Xeon).", "HSE06 single point, 4 runs (156 atoms): 441 to 870 s each on 16 vCPUs (AMD EPYC, Intel Xeon)."]}